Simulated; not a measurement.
{"formula": "NiPdZn4", "space_group": "C2/m", "property": "Bader charges", "method": {"name": "r²SCAN, with Bader's analysis of the density", "program": "our DFT code", "known_error": "In our tests on over 100 crystals, our DFT code's and VASP's mean charges of an element differed by 0.01 e in the median, and by about 0.3 e at most, in perchlorates, where our DFT code's match a calculation with all the electrons."}, "notes": ["A Bader charge is not an oxidation state: in a salt it's usually smaller, and in an alloy it also counts how the atoms share the space.", "Our own script averages the atoms' charges, and gives any maximum of the density on a bond between two like atoms of a non-metal or metalloid to those atoms.", "Electrons between the atoms, as in an electride, count as an atom's unless the density has a maximum there."], "structure": {"cell": {"a": 8.497, "b": 3.589, "c": 5.448, "beta": 108.57}, "sites": [["Ni", "2a", 0, 0, 0], ["Pd", "2c", 0, 0, 0.5], ["Zn", "4i", 0.3348, 0, 0.1588], ["Zn", "4i", 0.3392, 0, 0.6802]], "relaxed_in": "r²SCAN", "starting_structure": "a calculated one from the Alexandria database"}, "values": {"mean_charges_e": {"Ni": -0.25, "Pd": -0.65, "Zn": 0.23}, "mean_basin_volumes_Å3": {"Ni": 12.8, "Pd": 17.1, "Zn": 12.2}}, "ground_state": {"method": "r²SCAN", "program": "our DFT code", "energy_above_hull_meV_per_atom": 52, "magnetic_order": "none"}, "run_times": {"this_property": ["Our DFT code, r²SCAN single point with Bader charges (6 atoms, 1,323 k-points): 48 s on 4 vCPUs (AMD EPYC)."]}}